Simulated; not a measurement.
{"what": "Modifying a surface, as before an etch: N replaced by 2 O, on bare cubic TaN(100)", "coverage": "2 exchanges in the cell, which is 2.6 per nm², or 1/4 for each (1×1) cell of the unreconstructed face", "series": "The coverage changes, through 1, 2, 4, 6 and 8 in the cell.", "method": "Plane-wave PAW DFT in our DFT code, with a smooth cutoff centred on 570 eV, a shifted 4×4 mesh, a dipole correction, and Gaussian smearing of 0.2 eV, extrapolated to zero. Slabs and gases were relaxed in r²SCAN+rVV10. RPBE and rev-vdW-DF2 are single points on the r²SCAN+rVV10 structures and lattice, and of those only rev-vdW-DF2 has dispersion. The cell keeps the untreated lattice, so a modified layer can be strained. Energies have no zero-point, thermal or spin–orbit terms, and none is a barrier. Each slab's energy had a search for lower electronic states, spin-polarised ones included. Each gas is the lowest of a few shapes, in each functional's own lowest spin, which needn't be the measured ground state.", "starting_surface": "Ta₃₂N₃₂, over 77.0 Å². The slab was cut from the bulk crystal, with 4 atomic layers. The lowest 2 are held at the bulk's places.", "search": "Basin hopping with short anneals, on the learned potentials PET-MAD-XS and PET-MAD-S (1.6), which have no spin, tried 6,075 structures, with the added atoms on the surface, in its bonds and beneath it. From the lowest, 400 more were tried on another learned potential. The lowest structures at a lower coverage (repeated at other sites) and at a neighbouring coverage (after a further search) were also tried here, first on a learned potential. The surface's own atoms could move, but none was added or lost beyond the exchange, which fixes only the net composition. A structure didn't count if a molecule had come off, if two like added atoms had bonded, if one lay among the held atoms, or if it stood over 6 Å above the starting top. DFT calculated 15 of them and relaxed 6, with PET-MAD-S choosing the optimiser's steps. DFT ranked them without spin, apart from the few that had a search for lower states, and then tried 12 of the others again with spin. The lowest in this cell needn't be the real surface's form, nor one that it can reach.", "known_errors": "This surface's values haven't been checked against measurements. On elemental metals, r²SCAN+rVV10 overbound 14 measured adatoms by a mean 12% of their bonds (0.41 eV), and RPBE erred by 5%. Against nine measured enthalpies of reactions among main-group gases, the bare electronic energies were off by a mean 2% (0.16 eV) in r²SCAN+rVV10, 8% in RPBE, 5% in rev-vdW-DF2 and 2% in HSE06. Against four of tungsten's fluorides, which also lack spin–orbit coupling, r²SCAN+rVV10 overbound by a mean 7% (0.9 eV). Removal energies haven't been checked against measurements, and aren't etch rates. They can jump by several eV between coverages, with how well the hole heals. Of about 1,600 whose remaining atoms another calculation also reached, a fifth were over 10% lower with the rest in its lowest known form. RPBE's removal energies can be far below the others'. In one test each on Si, TiN and HfO₂, relaxing the slabs in RPBE at its own volume raised them by 1, 5 and 19% (up to 0.65 eV), which closed under a fifth of that difference. A second search, twice as hard and from another seed, ended over 0.05 eV a cell above or below the first in 3 of 78 plain overlayers, and in 33 of 76 rebuilt layers. Those 33 differed by a median 3% of the mean reaction energy (0.04 eV), and four by over 10%. On the same structures and one k-point, VASP differed from our DFT code by a mean 0.7% in both 173 reaction energies (0.01 eV) and 100 removal energies (0.03 eV). Lower structures can still have been missed. A rebuilt layer's shift of levels depends on the structure that its search ended in, which all the methods share. In 76 such layers a second search moved it by a mean 22% (0.24 eV) in r²SCAN+rVV10, and by up to 2 eV, with a change of sign. It moved 78 plain overlayers' shifts by a mean 4%, and seven of those by 0.05 to 0.5 eV. We relaxed four structures on this face again in r²SCAN+rVV10, on a slab with two more free layers. That lowered their mean reaction energies by 1 to 6% (0.06 to 0.30 eV), and moved their changes of the work function by at most 8%. The thicker slab needn't be converged either.", "doubts": ["Some of these results are doubtful; see the notes after them."], "lowest_structure_in_r²SCAN+rVV10": "Back bonds broken in the cell, besides those of the atoms that were exchanged: 17. Added atoms that lie beneath a neighbour: 0. Atoms other than H, N, O, S and halogens that lie over 1.2 Å from the starting places that they best match: 4 Ta (up to 1.9 Å). New bonds among the surface's own atoms: 3 Ta–N.", "reaction_energies_eV (negative is downhill)": [{"reaction": "N(surface) + 2 H₂O(g) → 2 O(surface) + NH₃(g) + 1/2 H₂(g)", "mean_from_the_starting_surface": {"RPBE": -2.95, "rev-vdW-DF2": -2.45}, "methods_on_its_sign": "they agree", "mean_from_1_to_2_in_the_cell": {"r²SCAN+rVV10": -2.69, "RPBE": -1.87, "rev-vdW-DF2": -2.57}}, {"reaction": "N(surface) + O₂(g) → 2 O(surface) + 1/2 N₂(g)", "mean_from_the_starting_surface": {"r²SCAN+rVV10": -7.17, "RPBE": -6.87, "rev-vdW-DF2": -6.46}, "methods_on_its_sign": "they agree"}], "taking_off_an_atom": {"about": "The energy to take one atom of the surface into the gas, alone or with ligands from within 5 Å. PET-MAD-S ranked up to 12 unlike atoms that have enough within that reach, mostly with only their own and the nearest others, and DFT relaxed what the easiest of those left behind. That had no further search, so each value is an upper bound on its reaction's energy in this cell. A lone atom was taken from a modified site. Bonds and moves are net changes, since a like atom can drop into the hole. Only these products were tried.", "from_this_surface": [{"leaves_as": "Ta(g)", "its_unpaired_electrons_in_r²SCAN+rVV10": 3, "energy_eV": {"RPBE": 8.27, "rev-vdW-DF2": 9.42}, "methods_on_the_sign": "they agree", "bonds_cut": {"Ta–N": 5, "Ta–O": 1}, "net_bonds_gained_by_the_rest": {"Ta–O": 1, "Ta–N": 2}, "atoms_tried": 5, "largest_move_of_the_rest_Å": 1.38}, {"leaves_as": "TaO₂(g)", "its_unpaired_electrons_in_r²SCAN+rVV10": 1, "energy_eV": {"RPBE": 6.89, "rev-vdW-DF2": 8.75}, "methods_on_the_sign": "they agree", "bonds_cut": {"Ta–Ta": 1, "Ta–N": 3, "Ta–O": 4}, "net_bonds_gained_by_the_rest": {"Ta–N": -2}, "its_ligands": "It had 1 of its 2 ligands, and took 1 from other atoms.", "atoms_tried": 8, "largest_move_of_the_rest_Å": 1.46, "doubts": ["Some of these results are doubtful; see the notes after them."], "notes_on_the_results": {"doubts": ["It's magnetic in r²SCAN+rVV10 (1.1 μB over all atoms) but hardly or not at all in RPBE, so that may be r²SCAN's known excess of magnetism."]}}, {"leaves_as": "NO(g)", "its_unpaired_electrons_in_r²SCAN+rVV10": 1, "energy_eV": {"RPBE": 6.7, "rev-vdW-DF2": 7.7}, "methods_on_the_sign": "they agree", "bonds_cut": {"Ta–N": 4, "Ta–O": 2}, "net_bonds_gained_by_the_rest": {"Ta–Ta": 1}, "its_ligands": "It had none of its 1 ligand, and took 1 from other atoms.", "atoms_tried": 8, "largest_move_of_the_rest_Å": 1.46, "doubts": ["Some of these results are doubtful; see the notes after them."], "notes_on_the_results": {"doubts": ["It's magnetic in r²SCAN+rVV10 (1.4 μB over all atoms) but hardly or not at all in RPBE, so that may be r²SCAN's known excess of magnetism."]}}], "from_the_starting_surface": [{"leaves_as": "Ta(g)", "its_unpaired_electrons_in_r²SCAN+rVV10": 3, "energy_eV": {"r²SCAN+rVV10": 9.05, "RPBE": 7.91, "rev-vdW-DF2": 9.18}, "methods_on_the_sign": "they agree", "bonds_cut": {"Ta–N": 5}, "atoms_tried": 1, "largest_move_of_the_rest_Å": 0.29}]}, "the_modified_layer": {"about": "All in r²SCAN+rVV10, as means over each group. For the surface's own atoms, two numbers are the values before and after the modification. Bonds are judged by distance. A back bond joins two of the starting surface's atoms, other than H and terminal groups, and counts as broken once it's 25% longer or another atom has gone into it. ICOHP (more negative for a stronger covalent bond, and not a bond energy) and the bond order ICOBI come from our DFT code's own, still provisional projection, and compare only between bonds of the same elements. Bader's charges are left out where their basins are in doubt. Löwdin's depend on the projection, and show only trends.", "added_atoms": [{"atoms": "3 O, bonded to 2 Ta", "height_over_those_Å": 1.09, "Bader_charge_e": -1.18, "Löwdin_charge_e": -0.61, "O–Ta": {"length_Å": 1.916, "range_Å": [1.88, 1.97], "ICOHP_eV": -7.03, "ICOBI": 0.9}}, {"atoms": "1 O, bonded to 3 Ta", "height_over_those_Å": 0.96, "Bader_charge_e": -1.28, "Löwdin_charge_e": -0.67, "O–Ta": {"length_Å": 2.075, "range_Å": [2.05, 2.1], "ICOHP_eV": -4.64, "ICOBI": 0.57}}], "lowest_and_highest_added_atom_over_the_starting_top_Å": [0.96, 1.84], "mean_distance_to_the_nearest_like_added_atom_Å": {"O": 2.93}, "the_surface's_atoms": [{"atoms": "4 Ta, bonded to 1 O of the added atoms", "rise_Å": 0.59, "Bader_charge_e": [1.9, 2.21], "change_of_Löwdin_charge_e": 0.28, "back_bonds_an_atom": {"before": 5.0, "kept": 3.0, "broken": 2.0, "new": {"N": 0.5, "Ta": 0.2}}, "kept_back_bonds": {"to": "N", "length_Å": [2.192, 2.066], "ICOHP_eV": [-4.07, -5.62], "ICOBI": [0.569, 0.789]}}, {"atoms": "1 Ta, bonded to 2 O of the added atoms", "rise_Å": 0.9, "Bader_charge_e": [1.9, 2.51], "change_of_Löwdin_charge_e": 0.46, "back_bonds_an_atom": {"before": 5.0, "kept": 3.0, "broken": 1.0, "lost_in_the_exchange": 1.0}, "kept_back_bonds": {"to": "N", "length_Å": [2.222, 2.061], "ICOHP_eV": [-3.9, -5.59], "ICOBI": [0.534, 0.735]}}, {"atoms": "1 Ta, bonded to 3 O of the added atoms", "rise_Å": 0.98, "Bader_charge_e": [1.9, 2.51], "change_of_Löwdin_charge_e": 0.5, "back_bonds_an_atom": {"before": 5.0, "kept": 2.0, "broken": 3.0}, "kept_back_bonds": {"to": "N", "length_Å": [2.212, 2.057], "ICOHP_eV": [-3.96, -5.62], "ICOBI": [0.553, 0.741]}}], "broken_back_bonds_in_the_cell": 17, "the_cell's_net_and_summed_absolute_moments_μB": {"after": [1.1, 1.1], "note": "1.1 of that last sum lies on the held atoms at the slab's back, and not in the modified layer."}}, "levels_eV": {"work_function_before_and_after": {"r²SCAN+rVV10": [3.12, 4.46], "RPBE": [2.94, 4.22], "rev-vdW-DF2": [3.52, 4.68]}, "its_change": {"RPBE": 1.28, "rev-vdW-DF2": 1.16}}, "other_structures": {"others_that_r²SCAN+rVV10_relaxed_to_within_0.01_to_0.2_eV_a_cell": 1}, "structure": {"about": "Relaxed in r²SCAN+rVV10, in Cartesian Å, and without its 32 deepest atoms.", "cell": [[8.774, 0.0, 0.0], [0.0, 8.774, 0.0], [0.0, 0.0, 26.0]], "added": ["O 2.12 6.58 10.62", "O 0.02 0.00 10.53", "O 4.34 4.54 10.48", "O 8.17 6.06 9.74"], "others": ["N 6.56 2.24 10.69", "Ta 5.44 3.30 9.61", "Ta 7.63 1.14 9.60", "Ta 0.92 7.43 9.42", "Ta 3.09 5.54 9.34", "N 2.07 3.93 8.98", "N 4.30 2.03 8.61", "N 6.43 8.73 8.59", "N 2.24 8.77 8.59", "N 4.57 6.64 8.54", "Ta 0.04 4.49 8.51", "N 8.77 2.29 8.50", "N 6.63 4.36 8.49", "Ta 6.68 6.57 8.42", "Ta 2.14 2.06 8.34", "Ta 4.34 8.69 8.30", "N 1.41 6.08 7.96", "Ta 2.19 4.48 6.66", "Ta 8.75 6.63 6.47", "Ta 4.26 2.23 6.46", "Ta 6.61 8.70 6.43", "Ta 6.57 4.50 6.40", "N 8.77 4.36 6.40", "Ta 0.10 2.15 6.39", "Ta 4.48 6.52 6.38", "N 4.38 4.36 6.37", "Ta 2.18 0.06 6.35", "N 8.77 0.02 6.34", "N 6.57 2.19 6.31", "N 4.41 0.01 6.27"]}, "second_search": {"method": "A random sample of series was searched again, twice as hard and from another seed, with the same DFT. The rest of this record is the first search's.", "lowest_structure_in_r²SCAN+rVV10": "Back bonds broken in the cell, besides those of the atoms that were exchanged: 16. Added atoms that lie beneath a neighbour: 0. Atoms other than H, N, O, S and halogens that lie over 1.2 Å from the starting places that they best match: 4 Ta (up to 2.0 Å). New bonds among the surface's own atoms: 2 Ta–N.", "mean_energy_of N(surface) + 2 H₂O(g) → 2 O(surface) + NH₃(g) + 1/2 H₂(g), eV": {"r²SCAN+rVV10": -2.86, "RPBE": -2.66, "rev-vdW-DF2": -2.1}, "change_of_the_work_function_eV": {"r²SCAN+rVV10": 1.1, "RPBE": 1.06, "rev-vdW-DF2": 0.95}}, "notes_on_the_results": {"doubts": ["It's magnetic in r²SCAN+rVV10 (1.1 μB over all atoms) but hardly or not at all in RPBE, so that may be r²SCAN's known excess of magnetism."]}, "run_times": ["r²SCAN+rVV10 relaxation of the starting surface in our DFT code, with other functionals' single points (64 atoms): 1,971 s on 16 vCPUs (AMD EPYC).", "r²SCAN+rVV10 relaxations of a gas in our DFT code, with other functionals' single points, 8 runs (1 to 4 atoms): 29 to 800 s each on 8 vCPUs (AMD EPYC).", "r²SCAN+rVV10 relaxations with the treatment undone, in our DFT code (64 atoms): 180 s on 32 vCPUs (Intel Xeon).", "r²SCAN+rVV10 relaxations of the surfaces that products leave behind, in our DFT code, with other functionals' single points, 2 runs (63 to 65 atoms): 1,240 to 11,105 s each on 32 vCPUs (AMD EPYC, Intel Xeon).", "basin hopping on the learned potentials PET-MAD-XS and PET-MAD-S (1.6), 5 runs (66 atoms): 743 to 1,801 s each on 16 vCPUs (AMD EPYC).", "random changes to structures, with no calculation, 3 runs: 4 to 8 s each on 4 vCPUs (AMD EPYC, Intel Xeon).", "relaxations with a learned potential, and not DFT, 5 runs (66 atoms): 1 to 40 s each on one shared H100.", "r²SCAN+rVV10 relaxations of a coverage's candidates in our DFT code, with other functionals' single points, 3 runs (66 atoms): 4,115 to 12,625 s each on 32 vCPUs (AMD EPYC, Intel Xeon)."]}